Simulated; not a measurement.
{"series": "Ti(N(CH3)2)3(Cp)* → Ti(N(CH3)2)2(Cp)* + N(CH3)2* (Cp is cyclopentadienyl, C5H5), on the clean faces of conductors", "what_changes": "the face", "about": "These values are gathered from the members' own records, and the series may have further members that aren't given here. A pair of members is compared in the methods that have both. The methods disagree on it if two put it in opposite orders, each by more than any stated margin, and it's otherwise too close to tell if one is within that margin. Signs are counted likewise. A percentage is null where the mean size is within the margin. Agreement between methods doesn't show that they're right.", "quantities": [{"quantity": "the reaction's energy, in eV", "methods_and_checks": ["Plane-wave PAW DFT. rev-vdW-DF2 made the structures and vibrations, from starts that learned potentials proposed, and r²SCAN+rVV10, optB88-vdW and RPBE are single points on those structures. optB88-vdW is close kin to rev-vdW-DF2, so their agreement shows little, and RPBE has no dispersion, so it binds large fragments too weakly. A star marks what is adsorbed. Each fragment is alone in its cell on a clean face, where a film that grows is crowded and rough. Energies are electronic, with no zero-point energy unless they say so. Against 9 binding energies of H, O and small molecules on Ru, Rh and Ir, derived from measurements, the mean absolute error was 0.33 eV (29% of the mean size) in rev-vdW-DF2, 0.49 (43%) in r²SCAN+rVV10, 0.33 (29%) in optB88-vdW and 0.29 (25%) in RPBE. In rev-vdW-DF2, all of them were too strong. RPBE's error is mostly that of NH₃ and two alkanes, which it binds too weakly or not at all. In rev-vdW-DF2, 7 differences between them of over 0.2 eV (0.61 on average) were 25% off, and 100% had the right sign. So rev-vdW-DF2 missed our pass mark (0.2 eV and 25%, with differences under 50% off and 85% right in sign). Trends between faces are barely tested. No measured case had a halogen, a precursor or a large ligand, or was on Mo or a compound. In all 26 whole reactions that were checked against tabulated enthalpies (of metal halides, carbonyls and RuO₄), all four methods put the way from the gaseous precursor to the film too far uphill, by a mean 1.6 to 1.9 eV a molecule (47% to 57% of the mean size). Their spread doesn't show this error, and how it's shared among the steps is unknown."], "members": [{"member": "Al₃Ti(110)", "note": "Ti(N(CH3)2)3(Cp)* is taken as it lands from the gas, with no full bond from its Ti to the slab. A form with one may be much lower, and may be the one in which it lands on another face. Ti(N(CH3)2)2(Cp)* has a moment in r²SCAN+rVV10 that differs from rev-vdW-DF2's by over 2 μB, so that energy may include the slab's own magnetism.", "rev-vdW-DF2": -1.54, "r²SCAN+rVV10": -1.67, "optB88-vdW": -1.45, "RPBE": -1.04}, {"member": "C49-TiSi₂(021)", "note": "Ti(N(CH3)2)3(Cp)* is taken as it lands from the gas, with no full bond from its Ti to the slab. A form with one may be much lower, and may be the one in which it lands on another face.", "rev-vdW-DF2": -1.57, "r²SCAN+rVV10": -1.71, "optB88-vdW": -1.37, "RPBE": -0.58}, {"member": "C54-TiSi₂(111)", "note": "Ti(N(CH3)2)3(Cp)* is taken as it lands from the gas, with no full bond from its Ti to the slab. A form with one may be much lower, and may be the one in which it lands on another face.", "rev-vdW-DF2": -1.01, "r²SCAN+rVV10": -1.0, "optB88-vdW": -0.89, "RPBE": -0.27}, {"member": "C54-TiSi₂(131)", "note": "Ti(N(CH3)2)3(Cp)* is taken as it lands from the gas, with no full bond from its Ti to the slab. A form with one may be much lower, and may be the one in which it lands on another face. Ti(N(CH3)2)3(Cp)* has a ring that lies on the slab, and holds its Ti by only one carbon, so it's well on the way to splitting.", "rev-vdW-DF2": -2.17, "r²SCAN+rVV10": -2.31, "optB88-vdW": -2.16, "RPBE": -2.0}, {"member": "TiN(100)", "note": "Ti(N(CH3)2)3(Cp)* is taken as it lands from the gas, with no full bond from its Ti to the slab. A form with one may be much lower, and may be the one in which it lands on another face.", "rev-vdW-DF2": -1.37, "r²SCAN+rVV10": -1.18, "optB88-vdW": -1.3, "RPBE": -1.45}, {"member": "TiSi(210)", "note": "Ti(N(CH3)2)3(Cp)* is taken as it lands from the gas, with no full bond from its Ti to the slab. A form with one may be much lower, and may be the one in which it lands on another face.", "rev-vdW-DF2": -1.47, "r²SCAN+rVV10": -1.49, "optB88-vdW": -1.32, "RPBE": -0.4}, {"member": "γ-TiAl(110)", "note": "Ti(N(CH3)2)3(Cp)* is taken as it lands from the gas, with no full bond from its Ti to the slab. A form with one may be much lower, and may be the one in which it lands on another face.", "rev-vdW-DF2": -1.6, "r²SCAN+rVV10": -1.65, "optB88-vdW": -1.52, "RPBE": -1.05}], "agreement": {"margin": 0.05, "all methods but RPBE": {"on_each_member's_sign": {"agree": 7, "disagree": 0}, "on_each_pair's_order": {"agree": 16, "disagree": 1, "too_close_to_tell": 4}}, "all methods": {"on_each_member's_sign": {"agree": 7, "disagree": 0}, "on_each_pair's_order": {"agree": 13, "disagree": 5, "too_close_to_tell": 3}}, "r²SCAN+rVV10 against rev-vdW-DF2": {"on_each_member's_sign": {"agree": 7, "disagree": 0}, "on_each_pair's_order": {"agree": 18, "disagree": 0, "too_close_to_tell": 3}, "mean_difference": -0.04, "mean_absolute_difference_as_percent_of_the_mean_size": 6.3, "mean_absolute_difference_in_changes_between_members_as_percent_of_their_mean_size": 34.7}, "optB88-vdW against rev-vdW-DF2": {"on_each_member's_sign": {"agree": 7, "disagree": 0}, "on_each_pair's_order": {"agree": 17, "disagree": 0, "too_close_to_tell": 4}, "mean_difference": 0.103, "mean_absolute_difference_as_percent_of_the_mean_size": 6.7, "mean_absolute_difference_in_changes_between_members_as_percent_of_their_mean_size": 19.1}, "RPBE against rev-vdW-DF2": {"on_each_member's_sign": {"agree": 7, "disagree": 0}, "on_each_pair's_order": {"agree": 14, "disagree": 4, "too_close_to_tell": 3}, "mean_difference": 0.563, "mean_absolute_difference_as_percent_of_the_mean_size": 38.2, "mean_absolute_difference_in_changes_between_members_as_percent_of_their_mean_size": 131.9}}}, {"quantity": "the barrier, as the rise from the reactants to the highest of them, the top and the products, in eV", "methods_and_checks": ["Plane-wave PAW DFT. rev-vdW-DF2 made the structures and vibrations, from starts that learned potentials proposed, and r²SCAN+rVV10, optB88-vdW and RPBE are single points on those structures. optB88-vdW is close kin to rev-vdW-DF2, so their agreement shows little, and RPBE has no dispersion, so it binds large fragments too weakly. A star marks what is adsorbed. Each fragment is alone in its cell on a clean face, where a film that grows is crowded and rough. Energies are electronic, with no zero-point energy unless they say so. Against 15 barriers of small molecules on Ru, Rh, Ir and NiAl, derived from measurements (three are those of functionals that match molecular beams, one of them RPBE), the mean absolute error was 0.41 eV (46% of the mean size) in rev-vdW-DF2, 0.50 (55%) in r²SCAN+rVV10, 0.35 (39%) in optB88-vdW and 0.16 (18%) in RPBE. On average rev-vdW-DF2 put the 7 from the gas 0.56 eV (77%) too low, the 5 splittings on the surface 0.29 eV (31%) too low and the 3 recombinations 0.28 eV (22%) too high. In rev-vdW-DF2, 29 differences between them of over 0.2 eV (0.87 on average) were 58% off, and 86% had the right sign. So rev-vdW-DF2 missed our pass mark (0.2 eV and 25%, with differences under 50% off and 85% right in sign). RPBE met it. Trends between faces are barely tested. No measured case had a halogen, a precursor or a large ligand, or was on Mo or a silicide. In all 26 whole reactions that were checked against tabulated enthalpies (of metal halides, carbonyls and RuO₄), all four methods put the way from the gaseous precursor to the film too far uphill, by a mean 1.6 to 1.9 eV a molecule (47% to 57% of the mean size). Their spread doesn't show this error, and how it's shared among the steps is unknown."], "members": [{"member": "Al₃Ti(110)", "note": "Ti(N(CH3)2)3(Cp)* is taken as it lands from the gas, with no full bond from its Ti to the slab. A form with one may be much lower, and may be the one in which it lands on another face. Ti(N(CH3)2)2(Cp)* has a moment in r²SCAN+rVV10 that differs from rev-vdW-DF2's by over 2 μB, so that energy may include the slab's own magnetism. The top has a moment in r²SCAN+rVV10 that differs from rev-vdW-DF2's by over 2 μB, so that energy may include the slab's own magnetism.", "rev-vdW-DF2": 0.58, "r²SCAN+rVV10": 0.39, "optB88-vdW": 0.54, "RPBE": 0.92}, {"member": "C49-TiSi₂(021)", "note": "Ti(N(CH3)2)3(Cp)* is taken as it lands from the gas, with no full bond from its Ti to the slab. A form with one may be much lower, and may be the one in which it lands on another face.", "rev-vdW-DF2": 0.61, "r²SCAN+rVV10": 0.61, "optB88-vdW": 0.69, "RPBE": 1.34}, {"member": "C54-TiSi₂(111)", "note": "Ti(N(CH3)2)3(Cp)* is taken as it lands from the gas, with no full bond from its Ti to the slab. A form with one may be much lower, and may be the one in which it lands on another face.", "rev-vdW-DF2": 0.73, "r²SCAN+rVV10": 0.8, "optB88-vdW": 0.76, "RPBE": 0.64}, {"member": "C54-TiSi₂(131)", "note": "Ti(N(CH3)2)3(Cp)* is taken as it lands from the gas, with no full bond from its Ti to the slab. A form with one may be much lower, and may be the one in which it lands on another face. Ti(N(CH3)2)3(Cp)* has a ring that lies on the slab, and holds its Ti by only one carbon, so it's well on the way to splitting.", "rev-vdW-DF2": 0.94, "r²SCAN+rVV10": 1.04, "optB88-vdW": 0.95, "RPBE": 0.86}, {"member": "TiN(100)", "note": "Ti(N(CH3)2)3(Cp)* is taken as it lands from the gas, with no full bond from its Ti to the slab. A form with one may be much lower, and may be the one in which it lands on another face.", "r²SCAN+rVV10": 1.51, "optB88-vdW": 1.33, "RPBE": 1.14}, {"member": "TiSi(210)", "note": "Ti(N(CH3)2)3(Cp)* is taken as it lands from the gas, with no full bond from its Ti to the slab. A form with one may be much lower, and may be the one in which it lands on another face.", "rev-vdW-DF2": 0.62, "r²SCAN+rVV10": 0.66, "optB88-vdW": 0.63, "RPBE": 0.94}, {"member": "γ-TiAl(110)", "note": "Ti(N(CH3)2)3(Cp)* is taken as it lands from the gas, with no full bond from its Ti to the slab. A form with one may be much lower, and may be the one in which it lands on another face. The top has a moment, but r²SCAN+rVV10 would make the whole slab a magnet. So that method ran without spin, and its energy includes rev-vdW-DF2's change with spin, of -0.01 eV. The top has a moment in RPBE that differs from rev-vdW-DF2's by over 2 μB, so that energy may include the slab's own magnetism.", "rev-vdW-DF2": 0.69, "r²SCAN+rVV10": 0.74, "optB88-vdW": 0.68, "RPBE": 0.9}]}]}